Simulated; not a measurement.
{"film": "amorphous SiOCN with 11% H", "guest": "Al", "method": "Plane-wave PAW DFT in our DFT code, at Γ, in fixed periodic cells with one added atom of the guest. Many starts were proposed by a learned potential, and r²SCAN found every structure here, with a cutoff of 330 eV, coarse grids and a held total spin. Energies are single points at those structures, with a free spin and the program's search for lower electronic states, in r²SCAN, r²SCAN+rVV10 and PBEsol at 570 eV, and in HSE06 and DD-PBE0 at 510 eV. (The cutoffs are smooth, and the program's warnings quote their upper ends, 10% higher.) Another method may prefer another site, spin or path than r²SCAN's. DD-PBE0 is PBE0 with 1/ε∞ of exact exchange, here 0.36. A full shell with a wide gap was tested for a magnetic state only in r²SCAN. There is no spin–orbit coupling, and no thermal or zero-point term. A cell's highest filled and lowest empty Kohn–Sham levels are given where they lie at the guest, shifted for its images, which can put them outside the gap.", "cells": "The film is modelled by 5 periodic cells, with no surface, which were chosen from 12 for a low energy and a wide gap. Each was built from chosen groups, with no dangling bond, by Wooten, Winer and Weaire's bond switching on our own rough springs, at a chosen 2.25 g/cm³, so its chemistry is assumed, and a deposited film has more defects. The learned potential PET-MAD-S 1.6 then relaxed each, with or without a brief anneal, and kept whichever of 40 or more local disturbances lowered it, and r²SCAN+rVV10 relaxed it to zero stress. This record uses 3 of them.", "check_against_measurements": "We found no measured energy of solution or charge level to check these against. Ten ions' bonds in silica, two silicate glasses and As₂Se₃ were a mean of 3.7% from those in X-ray absorption, and mostly too long, which missed our mark of 3%. The measured ions have compensating charges nearby, which these lack, and six are in a glass of another composition.", "known_errors": "Cells scatter by a median 0.14 eV, and in 10 trials another seed's first search moved the stablest energy by a mean of 0.15 eV (each about 6% of a typical one), and at worst by 0.65 eV. In cells four times as large, 9 energies at charge +1 moved by a mean of 0.02 eV (about 1%), 16 at +2 by 0.10 eV (2%), and 10 at higher charges by 0.25 eV (5%), and at worst by 0.53 eV. About a tenth of charged sites have a potential that is centred away from the guest, and can be further off. VASP's r²SCAN, at the same structures, differed from 21 energies of solution by a mean of 0.04 eV (1.5%). A search twice as hard found a site over 0.1 eV lower for 16 of 81 charges, and ended that much higher for 3. Real films have rarer and deeper sites, and other defects, than a few small cells do, and their density may differ.", "film_alone": {"atoms_in_a_cell": {"Si": 40, "O": 40, "N": 18, "C": 10, "H": 14}, "density_g_per_cm3": 2.35, "r²SCAN_permittivity_at_Γ_as_a_median_of_three_cells": {"static": 4.79, "optical": 2.75}, "gap_at_Γ_eV": {"r²SCAN": 4.75, "r²SCAN+rVV10": 4.66, "PBEsol": 4.15, "HSE06": 5.63, "DD-PBE0": 7.36}}, "definitions": "An energy of solution is that of moving one atom from its own crystal (fcc Al, relaxed in each semilocal method on a dense mesh), or from the vacuum, to the lowest site found in a cell. Any electrons go to or from the middle of that method's gap. A real contact sets another Fermi level, and each eV higher adds the charge × 1 eV, so a negative energy needn't mean that the metal dissolves. A charge is the whole cell's, and needn't be the guest's oxidation state. Its images are corrected by Kumagai and Oba's scheme. Charges from 0 to +3 were tried. A learned potential relaxed over 100 starts in a cell, in its voids and its bonds, and at each charge r²SCAN relaxed the lowest few and some others. In cell 2 r²SCAN also started from low sites found there for Sn. The guest replaces no atom, so a slow reaction with the film could end lower. A charge has values only if r²SCAN leaves no loose electron, hole or spin in the film in at least half of the cells, though the film's own bonds may take up or give a pair of electrons. A level under 0 or over the gap lies in a band. Two of the film's atoms count as bonded up to 0.33 Å over their covalent radii's sum, unless both are Si, Ge, B or P and they share two or more N, O or C neighbours. A bond is listed as broken or made only if their distance also changes by over 0.5 Å, and a metal's contacts with metals, Si or Ge aren't listed.", "stablest_charge_at_mid-gap": {"r²SCAN": "+1", "r²SCAN+rVV10": "+1", "PBEsol": "+1", "HSE06": "+1", "DD-PBE0": "+1"}, "its_mean_energy_of_solution_eV": {"from_its_crystal": {"r²SCAN": 0.51, "r²SCAN+rVV10": 0.38, "PBEsol": 0.63}, "from_the_free_atom": {"r²SCAN": -3.08, "r²SCAN+rVV10": -3.36, "PBEsol": -3.18, "HSE06": -3.03, "DD-PBE0": -3.22}}, "references'_moments_μB": {"the_free_atom": 1.0}, "mean_charge_levels_over_the_valence_edge_eV": {"r²SCAN": {"+3/+1": 0.38, "+1/0": 2.72}, "r²SCAN+rVV10": {"+3/+1": 0.38, "+1/0": 2.71}, "PBEsol": {"+3/+1": 0.26, "+1/0": 2.65}, "HSE06": {"+3/+1": 1.07, "+1/0": 3.49}, "DD-PBE0": {"+3/+1": 2.03, "+1/0": 4.46}}, "methods_agree_on": {"the_stablest_charge": true, "the_sign_from_its_crystal": true, "the_sign_from_the_free_atom": true}, "by_charge": {"0": {"mean_from_its_crystal_eV": {"r²SCAN": 0.86, "r²SCAN+rVV10": 0.76, "PBEsol": 1.2}, "mean_from_the_free_atom_eV": {"r²SCAN": -2.73, "r²SCAN+rVV10": -2.98, "PBEsol": -2.61, "HSE06": -2.35, "DD-PBE0": -2.44}, "r²SCAN_lowest_sites": {"cell 1": {"from_its_crystal_eV": 1.41, "film's_bonds_changed": {"broken": {"N–H": 1}}, "neighbours_Å": "H 1.59, N 1.88, O 2.05", "guest's_Bader_charge_e": 1.72, "cell's_moment_μB": 1.0, "guest's_Hirshfeld_moment_μB": 0.56, "highest_filled_level": {"over_the_film's_valence_edge_eV": 2.28, "share_on_the_guest": 0.45}, "atoms_within_3.6_Å_of_the_guest_xyz": "H -0.24 -0.09 -1.57; N 0.61 1.66 0.64; O -1.95 0.20 0.60; H 0.43 -0.57 2.56; Si -0.22 2.95 -0.10; H 1.38 -2.30 1.35; O -1.76 2.42 -0.45; Si 1.10 1.63 2.33; O -1.98 -2.26 0.78; Si -2.96 -1.05 0.30; N 0.35 0.26 3.16; Si -2.59 1.75 0.76; H 2.41 2.12 -1.08"}, "cell 2": {"from_its_crystal_eV": 1.47, "film's_bonds_changed": {"broken": {"N–H": 1}}, "neighbours_Å": "H 1.59, N 1.90, N 2.20", "guest's_Bader_charge_e": 1.74, "cell's_moment_μB": 1.0, "guest's_Hirshfeld_moment_μB": 0.51, "highest_filled_level": {"over_the_film's_valence_edge_eV": 2.25, "share_on_the_guest": 0.36}, "atoms_within_3.6_Å_of_the_guest_xyz": "H -1.21 1.03 -0.08; N -0.55 -1.79 -0.34; N 1.00 0.62 1.85; H 1.63 1.06 -1.59; H 1.83 1.11 1.50; O 0.60 -2.03 1.94; Si -1.51 -2.05 -1.71; Si 0.09 -2.98 0.74; Si 1.49 -0.93 2.63; O -1.37 0.96 2.91; Si 0.06 1.69 2.94; H 2.37 -1.27 -2.07; N -0.81 -1.25 -3.13; N 2.34 1.33 -2.28"}, "cell 3": {"from_its_crystal_eV": -0.3, "film's_bonds_changed": {"broken": {"Si–O": 4}, "made": {"Si–Si": 1, "Si–O": 1}}, "neighbours_Å": "O 1.72, O 1.73, O 1.73, O 2.00", "cell's_moment_μB": 1.0, "highest_filled_level": {"over_the_film's_valence_edge_eV": 1.0, "share_on_the_guest": 0.0}, "lowest_empty_level": {"over_the_film's_valence_edge_eV": 3.19, "share_on_the_guest": 0.0}, "atoms_within_3.6_Å_of_the_guest_xyz": "O 0.50 -1.20 1.14; O 0.99 1.22 -0.71; O -1.49 0.85 0.27; O -0.92 -0.28 -1.75; Si -2.16 0.81 -1.19; H -0.80 2.68 0.63; O -2.15 -1.79 0.81; Si 2.20 2.06 -0.09; O 2.79 1.02 1.00; H 1.08 -2.23 -1.99; Si 0.55 -2.34 2.28; H -0.94 2.29 2.32; Si -0.45 -0.85 -3.28"}}}, "+1": {"mean_from_its_crystal_eV": {"r²SCAN": 0.51, "r²SCAN+rVV10": 0.38, "PBEsol": 0.63}, "mean_from_the_free_atom_eV": {"r²SCAN": -3.08, "r²SCAN+rVV10": -3.36, "PBEsol": -3.18, "HSE06": -3.03, "DD-PBE0": -3.22}, "r²SCAN_lowest_sites": {"cell 1": {"from_its_crystal_eV": 0.8, "charge_correction_in_that_eV": 0.31, "film's_bonds_changed": {"broken": {"N–H": 1}}, "neighbours_Å": "H 1.55, N 1.89, O 2.01, O 2.05, O 2.36", "guest's_Bader_charge_e": 2.46, "cell's_moment_μB": 0, "atoms_within_3.6_Å_of_the_guest_xyz": "H 0.20 1.37 -0.68; N 0.34 -1.51 -1.10; O -0.02 0.47 1.95; O 1.69 -0.79 0.84; O -2.25 0.16 -0.72; Si 1.86 -1.95 -0.42; Si 1.29 -0.60 2.44; N -1.93 -1.71 1.26; H -1.71 -2.50 0.65; Si -0.12 -1.44 -2.74; Si -3.03 -0.58 0.55; N -0.06 0.21 -3.50; Si -1.04 0.86 3.28; O 0.82 3.46 0.36"}, "cell 2": {"from_its_crystal_eV": 0.73, "charge_correction_in_that_eV": 0.36, "film's_bonds_changed": {"broken": {"N–H": 1}}, "neighbours_Å": "H 1.57, N 1.86, O 1.99, N 2.11", "guest's_Bader_charge_e": 2.44, "cell's_moment_μB": 0, "atoms_within_3.6_Å_of_the_guest_xyz": "H -0.65 1.25 -0.69; N -0.22 -1.53 -1.03; O 0.79 -1.43 1.13; N 1.46 0.94 1.19; O -0.89 1.04 2.13; Si 0.45 -2.70 0.05; H 2.23 1.46 0.75; Si 1.91 -0.61 1.98; Si 0.46 1.96 2.27; Si -1.15 -1.80 -2.44; H 1.76 1.84 -2.46"}, "cell 3": {"from_its_crystal_eV": 0.0, "charge_correction_in_that_eV": 0.37, "film's_bonds_changed": {"broken": {"Si–C": 1}}, "neighbours_Å": "O 1.85, C 1.90, Si 2.38", "guest's_Bader_charge_e": 2.23, "cell's_moment_μB": 0, "lowest_empty_level": {"over_the_film's_valence_edge_eV": 3.44, "share_on_the_guest": 0.51}, "atoms_within_3.6_Å_of_the_guest_xyz": "O -1.38 1.07 -0.62; C 0.56 -1.28 -1.29; Si 0.30 1.30 1.98; H 0.68 -2.25 -0.79; H -0.21 -1.43 -2.06; O -1.16 2.07 1.82; Si -2.67 0.31 -1.45; O -3.01 -0.79 -0.31; Si -2.13 2.26 0.55; O 1.19 2.57 1.48; Si 2.16 -1.00 -2.17; O 0.54 0.60 3.43; O -2.06 -0.18 2.88"}}}, "+2": {"mean_from_its_crystal_eV": {"r²SCAN": 2.85, "r²SCAN+rVV10": 2.65, "PBEsol": 2.85}, "mean_from_the_free_atom_eV": {"r²SCAN": -0.73, "r²SCAN+rVV10": -1.09, "PBEsol": -0.96, "HSE06": -0.78, "DD-PBE0": -1.02}, "r²SCAN_lowest_sites": {"cell 1": {"from_its_crystal_eV": 3.66, "charge_correction_in_that_eV": 1.32, "film's_bonds_changed": {"broken": {"Si–O": 1}}, "neighbours_Å": "O 1.69, O 1.85, O 1.85, O 1.85", "guest's_Bader_charge_e": 2.58, "cell's_moment_μB": 1.0, "atoms_within_3.6_Å_of_the_guest_xyz": "O 1.08 1.09 -0.70; O 0.89 -1.62 -0.10; O -0.98 0.11 1.57; O -1.64 -0.60 -0.63; Si -2.55 -0.36 0.82; Si -0.15 -2.98 0.19; Si 0.85 2.30 -1.79; Si 2.67 -1.59 0.00; O -0.75 2.62 -1.61; O -0.97 -2.62 1.52; Si -1.79 -1.77 -1.95; O -0.51 -1.47 -2.88; Si -0.32 -0.27 3.25; O 0.74 -1.47 2.93; N 3.00 -0.92 1.52; O -1.32 3.17 0.85"}, "cell 2": {"from_its_crystal_eV": 3.08, "charge_correction_in_that_eV": 1.27, "film's_bonds_changed": "none", "neighbours_Å": "N 1.99, N 2.03, O 2.04, O 2.13", "guest's_Bader_charge_e": 1.83, "cell's_moment_μB": 1.0, "guest's_Hirshfeld_moment_μB": 0.6, "highest_filled_level": {"over_the_film's_valence_edge_eV": -0.05, "share_on_the_guest": 0.59}, "lowest_empty_level": {"over_the_film's_valence_edge_eV": 2.23, "share_on_the_guest": 0.45}, "atoms_within_3.6_Å_of_the_guest_xyz": "N 0.45 -1.74 -0.85; N 0.58 -0.05 1.95; O 1.62 0.99 -0.75; O -1.32 -1.35 0.98; H 0.35 -1.65 -1.86; Si -0.93 -2.60 -0.06; Si -0.78 -1.10 2.53; Si 0.50 1.63 2.49; Si 1.32 1.37 -2.36; O -0.13 2.06 -2.31; Si 2.61 1.69 0.42; Si 2.21 -0.85 2.12; Si 1.95 -2.58 -0.35; N 1.78 -2.36 1.35; N 1.51 2.57 1.43; O 1.32 -0.11 -3.03; O -1.03 2.17 2.41; O -2.09 -2.60 -1.16; O -2.57 2.13 -1.30"}, "cell 3": {"from_its_crystal_eV": 1.82, "charge_correction_in_that_eV": 1.15, "film's_bonds_changed": {"broken": {"Si–O": 3}, "made": {"Si–O": 2}}, "neighbours_Å": "O 1.71, O 1.72, O 1.90, O 2.08, N 2.12", "guest's_Bader_charge_e": 2.59, "cell's_moment_μB": 1.0, "highest_filled_level": {"over_the_film's_valence_edge_eV": -0.27, "share_on_the_guest": 0.0}, "lowest_empty_level": {"over_the_film's_valence_edge_eV": 2.31, "share_on_the_guest": 0.0}, "atoms_within_3.6_Å_of_the_guest_xyz": "O -0.73 -1.48 0.46; O -1.01 0.77 -1.16; O -0.19 1.17 1.49; O 1.58 0.34 -1.30; N 1.76 -0.31 1.13; Si 1.19 0.75 2.37; Si 2.77 0.30 -0.13; Si -1.34 -0.05 -2.49; Si -0.75 -2.34 1.81; N 0.05 -1.05 -2.87; Si -1.26 2.45 1.82; Si 1.62 -0.28 -2.89; O 1.56 -2.75 -1.40; Si 2.28 -1.94 1.77"}}}, "+3": {"mean_from_its_crystal_eV": {"r²SCAN": 4.49, "r²SCAN+rVV10": 4.29, "PBEsol": 4.26}, "mean_from_the_free_atom_eV": {"r²SCAN": 0.9, "r²SCAN+rVV10": 0.55, "PBEsol": 0.45, "HSE06": 0.47, "DD-PBE0": 0.09}, "r²SCAN_lowest_sites": {"cell 1": {"from_its_crystal_eV": 4.95, "charge_correction_in_that_eV": 2.87, "film's_bonds_changed": {"broken": {"Si–O": 1, "Si–N": 1}, "made": {"Si–N": 1, "Si–O": 1}}, "neighbours_Å": "O 1.68, O 1.84, O 1.92, N 2.01", "guest's_Bader_charge_e": 2.57, "cell's_moment_μB": 0, "atoms_within_3.6_Å_of_the_guest_xyz": "O 1.34 -0.87 0.53; O 0.52 1.73 -0.33; O -1.63 -0.56 -0.85; N -1.26 -0.29 1.53; Si -2.70 -0.22 0.49; Si -1.51 -2.25 -1.17; Si -1.01 -2.00 1.99; Si 0.61 2.73 1.08; O -0.16 -2.26 -2.04; Si -1.06 1.10 2.67; Si 1.91 -1.48 1.93; N -0.99 2.48 1.64; Si 0.81 2.31 -1.96; O 1.78 1.12 -2.44; O 1.72 2.10 2.02; C -1.39 -3.06 0.49; O -0.67 2.19 -2.54; O -3.16 1.29 0.51"}, "cell 2": {"from_its_crystal_eV": 4.78, "charge_correction_in_that_eV": 2.7, "film's_bonds_changed": {"broken": {"Si–N": 1}, "made": {"Si–O": 1}}, "neighbours_Å": "O 1.80, O 1.81, N 1.81, O 1.82", "guest's_Bader_charge_e": 2.57, "cell's_moment_μB": 0, "atoms_within_3.6_Å_of_the_guest_xyz": "O 0.82 0.99 -1.26; O -0.39 0.37 1.73; N -1.56 0.71 -0.59; O 0.80 -1.63 -0.07; Si -0.74 1.56 -1.82; O 2.77 -0.07 -0.21; Si -1.80 -0.50 2.07; N -1.44 -2.03 1.43; Si -0.32 -2.88 0.40; Si 2.50 1.27 -1.11; Si 2.57 -1.66 0.01; Si 0.32 1.55 2.79; O 1.47 2.16 1.88; Si -3.05 1.32 -0.07; O -3.22 0.24 1.30; O -0.64 3.12 -1.53"}, "cell 3": {"from_its_crystal_eV": 3.74, "charge_correction_in_that_eV": 2.65, "film's_bonds_changed": {"broken": {"Si–O": 3}, "made": {"Si–N": 1, "Si–O": 2}}, "neighbours_Å": "O 1.71, O 1.72, O 1.92, O 2.04, N 2.15", "guest's_Bader_charge_e": 2.59, "cell's_moment_μB": 0, "atoms_within_3.6_Å_of_the_guest_xyz": "O -1.01 0.77 -1.15; O -0.73 -1.47 0.50; O -0.20 1.17 1.51; O 1.61 0.29 -1.23; N 1.77 -0.26 1.19; Si 1.17 0.84 2.38; Si -1.33 -0.08 -2.47; Si 2.82 0.25 -0.08; N 0.07 -1.08 -2.83; Si -0.79 -2.40 1.78; Si 1.64 -0.32 -2.83; Si -1.26 2.47 1.86; Si 1.86 -1.59 2.28; O 1.57 -2.79 -1.35"}}}}, "doubts": ["Some of these results are doubtful; see the notes after them."], "notes_on_the_results": {"doubts": ["At charge +2 in cell 1, in r²SCAN, r²SCAN+rVV10, PBEsol, HSE06 and DD-PBE0, much of the spin lies in the film, away from the guest.", "At charge +3 in cell 1, the film ends 0.07 eV lower in r²SCAN once the guest is taken out again, and that gain isn't counted."]}, "run_times": ["the guest's starting places, by geometry alone, 3 runs: 9 to 10 s each on 4 vCPUs (AMD EPYC).", "relaxations with a learned potential, and not DFT, 24 runs (123 atoms): 4 to 26 s each on one shared H100.", "relaxations at each charge, in r²SCAN at the searches' cutoff, in our DFT code, 3 runs (123 atoms): 953 to 2,505 s each on 8 vCPUs (AMD EPYC, Intel Xeon).", "single points in r²SCAN, then r²SCAN+rVV10, then PBEsol, with the search for lower states, in our DFT code, 15 runs (122 to 123 atoms): 45 to 484 s each on 8 vCPUs (AMD EPYC, Intel Xeon).", "single points in HSE06, then DD-PBE0, with the search for lower states, in our DFT code, 15 runs (122 to 123 atoms): 14 to 34 s each on one H200.", "relaxations of the film with the guest taken out, in r²SCAN at the searches' cutoff, in our DFT code, 3 runs (122 atoms): 325 to 502 s each on 4 vCPUs (AMD EPYC, Intel Xeon).", "single points in r²SCAN, with the search for lower states, in our DFT code, 2 runs (122 atoms): 61 to 154 s each on 8 vCPUs (AMD EPYC).", "relaxations at each charge, in r²SCAN at the searches' cutoff, in our DFT code, 5 runs (123 atoms): 23 to 125 s each on 4 vCPUs (AMD EPYC).", "the free atom in r²SCAN, in our DFT code (1 atoms): 227 s on 8 vCPUs (AMD EPYC).", "the free atom in r²SCAN+rVV10, in our DFT code (1 atoms): 298 s on 8 vCPUs (AMD EPYC).", "the free atom in PBEsol, in our DFT code (1 atoms): 52 s on 8 vCPUs (AMD EPYC).", "the free atom in HSE06, in our DFT code (1 atoms): 107 s on 8 vCPUs (AMD EPYC).", "the free atom in DD-PBE0, in our DFT code (1 atoms): 179 s on 8 vCPUs (AMD EPYC).", "the guest's own crystal, relaxed in r²SCAN, in our DFT code (1 atoms): 9 s on 8 vCPUs (AMD EPYC).", "the guest's own crystal, relaxed in r²SCAN+rVV10, in our DFT code (1 atoms): 8 s on 8 vCPUs (AMD EPYC).", "the guest's own crystal, relaxed in PBEsol, in our DFT code (1 atoms): 6 s on 8 vCPUs (AMD EPYC)."]}